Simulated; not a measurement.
{"formula": "CoIrPt2", "space_group": "R3m", "property": "Mössbauer parameters", "of": {"nucleus": "193Ir"}, "method": {"name": "r²SCAN", "program": "dft", "known_error": "In our tests its isomer shifts missed 7 measured ones by 0.12 mm/s on average, of a range of 2.5, but none was in an alloy."}, "notes": ["The parameters are for atoms at rest. They are calculated with harder PAW data than usual. Velocities are for the γ ray of 73 keV.", "The hyperfine field rests on the calculated magnetic order, leaves out its orbital and dipolar parts, which can be as large, and isn't given as a value. It has hardly been tested at this nucleus, and may be several times off.", "The isomer shift is against Ir metal, from the density at the nucleus by a straight line that is fitted to the measured shifts of 7 sites. So few sites make the known error itself unsure, and five of them are complex ions, which we calculated in salts of our own choice. We have compared this nucleus's splitting with measurement in only one oxide, where they agreed.", "Spin–orbit coupling is left out, which can move the gradients at and beside Ir and Pt. In our tests it moved some heavy elements' by next to nothing, and Bi's in Bi₂Se₃ by over half.", "The remaining notes are on the crystal's structure and ground state.", "r²SCAN puts the magnetic metals Cr, Fe and Co too low in energy beside many of their compounds, so one that has been made can seem unstable, most of all where that element is among its competing phases.", "r²SCAN can give a metal moments that are too large, or that the real one lacks, and can choose the wrong order."], "caution": "Some of these results are doubtful; see the notes after them.", "values": {"sites": {"Ir": {"isomer_shift_mm_per_s": 0.14, "quadrupole_splitting_mm_per_s": null, "contact_hyperfine_field_T": null}}}, "structure": {"cell": {"a": 2.714, "c": 26.566}, "sites": [["Co", "3a", 0, 0, 0], ["Ir", "3a", 0, 0, 0.2574], ["Pt", "3a", 0, 0, 0.5027], ["Pt", "3a", 0, 0, 0.7455]], "relaxed_in": "r²SCAN", "starting_structure": "a calculated one from the Alexandria database"}, "ground_state": {"method": "r²SCAN", "program": "dft", "energy_above_hull_meV_per_atom": 111, "magnetic_order": "antiferromagnetic"}, "notes_on_the_results": {"notes": ["At Ir the quadrupole splitting comes out as 0.06 mm/s in size. That isn't given as a value, since a coarser mesh of k-points changes it by 0.12 mm/s.", "At Ir the calculation gives a contact hyperfine field of size 54.7 T."]}, "run_times": {"this_property": ["r²SCAN single point with electric field gradients, 2 runs (8 atoms, spin-polarised, 800 eV cutoff): 4.4 min (1,728 k-points) and 5.5 min (4,096 k-points) on 16 vCPUs."]}}